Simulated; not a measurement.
{"formula": "CaPt3P", "space_group": "P4mm", "property": "relaxed structure and formation energy", "method": {"name": "r²SCAN", "program": "our DFT code", "known_error": "On compounds other than oxides and halides in our tests, it missed measured formation enthalpies by 0.06 eV per atom and volumes by 1.6% on average. Its competing phases and elements may have used any of our builds. Put on one zero, their energies agreed within 0.13 meV per atom in nine of ten, but about one magnetic run in fifty ended in another state."}, "notes": ["A learned potential took the relaxation's first steps, and DFT finished it. No distortion of lower symmetry was looked for, except any that an order of spins or orbitals brings, so the crystal may be unstable against one.", "The values with spin–orbit coupling rest on a further run, with no atom moved. All the others leave it out. In our tests on six compounds, our DFT code and VASP differed by 0.01 eV per atom on average in the coupling's effect on the formation energy.", "The hull is built from a list of measured and predicted phases of these elements, in the same method. Most of those were relaxed by a learned potential and then loosely by DFT, which in a few left the potential's cell as it was.", "In our tests the cohesive energies of 22 transition metals missed by 0.4 eV per atom on average, and a compound carries its elements' errors in proportion.", "The states at the Fermi level are averaged over about 0.1 eV.", "A label such as Pt1 counts that element's sites, in the structure's order.", "The formation energy is relative to fcc Ca, fcc Pt and black P (measured enthalpies usually start from red P or else from white P, which lies higher)."], "structure": {"cell": {"a": 4.013, "c": 5.423}, "sites": [["Ca", "1a", 0, 0, 0], ["Pt", "1b", 0.5, 0.5, 0.1406], ["Pt", "2c", 0.5, 0, 0.5049], ["P", "1b", 0.5, 0.5, 0.7335]], "relaxed_in": "r²SCAN", "before_relaxation": {"source": "a calculated one, made by putting other elements into a structure from the Materials Project or the Crystallography Open Database and relaxing it with the learned potential PET-OMat", "space_group": "P4mm", "cell": {"a": 4.068, "c": 5.416}, "sites": [["Ca", "1a", 0, 0, 0], ["Pt", "1b", 0.5, 0.5, 0.1441], ["Pt", "2c", 0.5, 0, 0.5043], ["P", "1b", 0.5, 0.5, 0.7308]]}}, "values": {"formation_energy_eV_per_atom": -0.967, "energy_above_hull_meV_per_atom": 0, "cohesive_energy_eV_per_atom": 5.47, "band_gap_eV": 0.0, "states_at_fermi_level_per_eV_per_atom": 0.5, "unenhanced_sommerfeld_coefficient_mJ_per_K2_per_mol_of_atoms": 1.18, "density_g_per_cm3": 12.48, "volume_Å3_per_atom": 17.46, "magnetic_order": "none", "formation_energy_with_spin_orbit_eV_per_atom": -0.93, "band_gap_with_spin_orbit_eV": 0.0, "states_at_fermi_level_with_spin_orbit_per_eV_per_atom": 0.5, "dimensions_of_bonding": 3, "is_polar": true, "nearest_neighbours_Å": {"Pt–P": 2.21, "Ca–Pt": 2.94}, "neighbours": {"Ca": "12 Pt (4 at 2.94, 4 at 3.35 and 4 at 3.39 Å) and 4 P at 3.18 Å", "Pt1": "1 P at 2.21 Å, 4 Pt at 2.82 Å and 4 Ca at 2.94 Å", "Pt2": "2 P at 2.36 Å (117° apart), 6 Pt (2 at 2.82 and 4 at 2.84 Å) and 4 Ca (2 at 3.35 and 2 at 3.39 Å)", "P": "5 Pt (1 at 2.21 and 4 at 2.36 Å) and 4 Ca at 3.18 Å"}, "lowest_mixture_of_other_formulas": [{"formula": "Ca2Pt8P", "space_group": "Amm2", "share_of_atoms": 0.55, "formation_energy_eV_per_atom": -0.79, "structure_is_by_analogy": true}, {"formula": "Ca2Pt4P3", "space_group": "I-4m2", "share_of_atoms": 0.45, "formation_energy_eV_per_atom": -1.066, "structure_is_from": "OQMD"}], "energy_above_that_mixture_meV_per_atom": -53}, "measured": ["Measured on CaPt3P (antiperovskite-based tetragonal, P4/nmm): band gap 0 eV (a metal, no gap)."], "notes_on_the_results": {"notes": ["Through its 4 P, Ca shares edges with 4 Ca, and corners with 4 Ca (Ca–P–Ca 126°). That count leaves out Pt.", "Another structure of this formula, one built by analogy with a form of EuPt₃P, in space group P4/nmm, is level with the crystal, and has nearly the same volume.", "No lower state came from starting with parallel spins."]}, "run_times": {"relaxation_and_ground_state": ["Our DFT code, r²SCAN single point, 5 runs (5 atoms): from 6 s (360 k-points, light settings) to 11 s (360 k-points, spin-polarised, light settings) on 4 vCPUs (AMD EPYC), summing to 44 s.", "Our DFT code, r²SCAN relaxation (5 atoms, 567 k-points, 5 steps): 14 s on 4 vCPUs (AMD EPYC).", "Our DFT code, r²SCAN single point with band energies (5 atoms, 490 k-points, bands at 224 k-points): 15 s on 4 vCPUs (AMD EPYC).", "Our DFT code, r²SCAN single point with density of states (5 atoms, 216 k-points, 1,728-point k-mesh for the density of states): 14 s on 4 vCPUs (AMD EPYC).", "Our DFT code, r²SCAN+SOC single point with density of states (5 atoms, 216 k-points, 1,728-point k-mesh for the density of states): 16 s on 16 vCPUs (AMD EPYC).", "Together these used 10 vCPU-minutes."]}}